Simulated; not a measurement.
{"formula": "(NH4)4P4S8·2H2O", "space_group": "Pbam", "property": "electric field gradients and quadrupole couplings", "method": {"name": "r²SCAN+rVV10", "program": "dft", "known_error": "In our tests on 74 crystals, 83 quadrupole couplings of various elements lay typically 10% from the measured ones, and within 25% four times in five, though small ones can be far off."}, "notes": ["The gradients are for atoms at rest. Vzz is the tensor's principal value of largest size. A coupling is the size of eQVzz/h, for the isotope's tabulated quadrupole moment Q (Stone, IAEA, INDC(NDS)-0833, 2021). A site's number counts its element's sites in the structure's order.", "Our tests had no ²H, and no ¹⁴N in a molecule. Where water or a CH₃, NH₃ or NH₄ group turns, a measured coupling is an average, and can be far smaller.", "The remaining notes are on the crystal's structure and ground state.", "In a crystal of molecules, the gap in r²SCAN+rVV10 was typically 35 to 45% narrower than by G₀W₀ in our tests."], "values": {"sites": {"N1": {"Vzz_1e21_V_per_m2": -0.51, "asymmetry": 0.03, "Vzz_axis": "towards a neighbouring H", "isotope": "14N", "quadrupole_coupling_size_MHz": 0.254, "highest_NQR_line_MHz": 0.192}, "N2": {"Vzz_1e21_V_per_m2": -0.197, "asymmetry": 0.56, "Vzz_axis": "along c", "isotope": "14N", "quadrupole_coupling_size_MHz": 0.098, "highest_NQR_line_MHz": 0.087}, "H1": {"Vzz_1e21_V_per_m2": 2.92, "asymmetry": 0.02, "isotope": "2H", "quadrupole_coupling_size_MHz": 0.202, "highest_NQR_line_MHz": 0.153}, "H2": {"Vzz_1e21_V_per_m2": 2.55, "asymmetry": 0.01, "isotope": "2H", "quadrupole_coupling_size_MHz": 0.176, "highest_NQR_line_MHz": 0.133}, "H3": {"Vzz_1e21_V_per_m2": 3.05, "asymmetry": 0.04, "isotope": "2H", "quadrupole_coupling_size_MHz": 0.211, "highest_NQR_line_MHz": 0.16}, "H4": {"Vzz_1e21_V_per_m2": 3.17, "asymmetry": 0.01, "isotope": "2H", "quadrupole_coupling_size_MHz": 0.219, "highest_NQR_line_MHz": 0.165}, "H5": {"Vzz_1e21_V_per_m2": 2.93, "asymmetry": 0.0, "isotope": "2H", "quadrupole_coupling_size_MHz": 0.203, "highest_NQR_line_MHz": 0.152}, "H6": {"Vzz_1e21_V_per_m2": 3.85, "asymmetry": 0.12, "isotope": "2H", "quadrupole_coupling_size_MHz": 0.266, "highest_NQR_line_MHz": 0.208}, "H7": {"Vzz_1e21_V_per_m2": 2.96, "asymmetry": 0.02, "isotope": "2H", "quadrupole_coupling_size_MHz": 0.205, "highest_NQR_line_MHz": 0.154}, "P": {"Vzz_1e21_V_per_m2": -0.82, "asymmetry": 0.46}, "O": {"Vzz_1e21_V_per_m2": -14.6, "asymmetry": 0.76, "isotope": "17O", "quadrupole_coupling_size_MHz": 9.01, "highest_NQR_line_MHz": 2.48}, "S1": {"Vzz_1e21_V_per_m2": 18.7, "asymmetry": 0.07, "isotope": "33S", "quadrupole_coupling_size_MHz": 31.3, "highest_NQR_line_MHz": 15.7}, "S2": {"Vzz_1e21_V_per_m2": 18.6, "asymmetry": 0.08, "isotope": "33S", "quadrupole_coupling_size_MHz": 31.2, "highest_NQR_line_MHz": 15.6}}}, "structure": {"cell": {"a": 8.143, "b": 14.008, "c": 8.645}, "sites": [["N", "4g", 0.1973, 0.1905, 0], ["N", "4h", 0.1151, 0.8415, 0.5], ["H", "4g", 0.0713, 0.1856, 0], ["H", "4g", 0.2382, 0.2607, 0], ["H", "4h", 0.2399, 0.8312, 0.5], ["H", "4h", 0.0918, 0.9133, 0.5], ["H", "8i", 0.065, 0.8088, 0.4044], ["H", "8i", 0.1843, 0.9105, 0.089], ["H", "8i", 0.2615, 0.655, 0.0967], ["P", "8i", 0.0808, 0.5675, 0.3661], ["O", "4g", 0.1498, 0.8729, 0], ["S", "8i", 0.0426, 0.3233, 0.2769], ["S", "8i", 0.1951, 0.0386, 0.2883]], "relaxed_in": "r²SCAN+rVV10", "starting_structure": "a measured one from the Crystallography Open Database"}, "ground_state": {"method": "r²SCAN+rVV10", "program": "dft", "energy_above_hull_meV_per_atom": 14, "magnetic_order": "none"}, "notes_on_the_results": {"notes": ["By Löwdin's projections, N1's p orbital along the axis of Vzz holds 1.42 electrons, and the two across it 1.40 each on average; N2's p orbital along the axis of Vzz holds 1.41 electrons, and the two across it 1.40 each on average. These counts move charge from anions to cations, so they compare only between sites with like neighbours, and to about 0.03 electron. In our tests an imbalance of under 0.2 electron followed the gradient poorly."]}, "run_times": {"this_property": ["r²SCAN+rVV10 single point with electric field gradients (76 atoms, 48 k-points): 24 s on 16 vCPUs (AMD EPYC).", "r²SCAN+rVV10 single point (76 atoms, 48 k-points): 33 s on 16 vCPUs (AMD EPYC).", "Together these used 15 vCPU-minutes."]}}